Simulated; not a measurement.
{"formula": "Ni2ZrIn", "space_group": "Fm-3m", "property": "Bader charges", "method": {"name": "r²SCAN, with Bader's analysis of the density", "program": "our DFT code", "known_error": "In our tests on over 100 crystals, our DFT code's and VASP's mean charges of an element differed by 0.01 e in the median, and by about 0.3 e at most, in perchlorates, where our DFT code's match a calculation with all the electrons."}, "notes": ["A Bader charge is not an oxidation state: in a salt it's usually smaller, and in an alloy it also counts how the atoms share the space.", "Our own script averages the atoms' charges, and gives any maximum of the density on a bond between two like atoms of a non-metal or metalloid to those atoms.", "Electrons between the atoms, as in an electride, count as an atom's unless the density has a maximum there."], "values": {"mean_charges_e": {"Ni": -0.77, "Zr": 1.52, "In": 0.02}, "mean_basin_volumes_Å3": {"Ni": 15.2, "Zr": 13.6, "In": 17.6}}, "structure": {"cell": {"a": 6.269}, "sites": [["Ni", "8c", 0.25, 0.25, 0.25], ["Zr", "4a", 0, 0, 0], ["In", "4b", 0.5, 0.5, 0.5]], "relaxed_in": "r²SCAN", "starting_structure": "a calculated one from the Materials Project"}, "ground_state": {"method": "r²SCAN", "program": "our DFT code", "energy_above_hull_meV_per_atom": 1, "magnetic_order": "none"}, "run_times": {"this_property": ["Our DFT code, r²SCAN single point with Bader charges (4 atoms, 15×15×15 k-mesh): 16 s on 4 vCPUs (AMD EPYC)."]}}